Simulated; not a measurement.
{"formula": "VO2", "space_group": "Pnma", "property": "effective masses", "method": {"name": "r²SCAN+U without spin–orbit coupling or phonons, as the bare bands' conductivity masses, averaged over each edge's carriers at 300 K", "program": "The DFT code and BoltzTraP2 26.3.1", "known_error": "We have no test on magnets, whose masses depend strongly on the functional and the U."}, "notes": ["A carrier's mass is the harmonic mean over directions.", "The distance to the next band is the least at one k-point, among the states within 0.1 eV of the edge.", "A density-of-states mass is that of one band with both spins which would hold as many carriers.", "The moments are held in their order, which a real crystal may have lost at 300 K. Another order, even of nearly the same energy, can halve or double a heavy mass.", "These masses can depend strongly on the U, and with the same U two codes differed by a quarter in one of our tests. Real carriers in such a crystal may hop as small polarons, which are left out.", "Coordinates of k are in the reciprocal axes of the conventional cell.", "The remaining notes are on the crystal's structure and ground state.", "A crystal with this formula and space group has been made, but this one began from another, predicted structure, and needn't have the same arrangement of atoms.", "r²SCAN+U can choose the wrong magnetic order, or give one to a crystal that really has none.", "A U can give moments to a compound with one d electron that really has none, as it does the metal SrVO₃, and VO₂, whose ions really pair."], "caution": "Some of these results are doubtful; see the notes after them.", "values": {"electron_mass_mₑ": 1.5, "electron_masses_by_direction_mₑ": {"along a": 0.65, "along c": 2.8, "along b": 5.7}, "electron_density_of_states_mass_mₑ": 1.4, "effective_density_of_conduction_states_at_300_K_per_cm3": 4e+19, "conduction_bottom_at": "Γ", "distance_to_the_next_conduction_band_of_its_spin_eV": 0.13, "distance_to_the_conduction_bottom_of_the_other_spin_eV": 0.9, "hole_mass_mₑ": 1.8, "hole_masses_by_direction_mₑ": {"along c": 1.3, "along b": 1.6, "along a": 4.5}, "hole_density_of_states_mass_mₑ": 1.9, "effective_density_of_valence_states_at_300_K_per_cm3": 6.7e+19, "valence_top_at": "zone-boundary point k = (0, 0.5, 0.5)", "distance_to_the_next_valence_band_of_its_spin_eV": 0.0, "distance_to_the_valence_top_of_the_other_spin_eV": 2.4}, "structure": {"cell": {"a": 5.634, "b": 3.65, "c": 8.867}, "sites": [["V", "4c", -0.0284, 0.25, 0.1321], ["O", "4c", 0.203, 0.25, 0.2884], ["O", "4c", 0.4481, 0.25, 0.5818]], "relaxed_in": "r²SCAN+U (U = 1 eV on V)", "starting_structure": "a calculated one from the Alexandria database"}, "ground_state": {"method": "r²SCAN+U", "program": "dft", "energy_above_hull_meV_per_atom": 29, "magnetic_order": "ferromagnetic"}, "notes_on_the_results": {"notes": ["Two bands of one spin meet at the valence top.", "The gap of these bands, 0.74 eV, is well under HSE06's, 2.28, but HSE06 can overstate the gaps of such compounds, so either may be the nearer.", "The remaining notes are on the crystal's structure and ground state.", "The crystal's relaxation moved far from the starting structure.", "The crystal lies 29 meV per atom above another structure of this formula, one from our own calculations in space group P2_1/c.", "Another structure of this formula, a measured one (COD 3000344) in space group P2_1/c, lies 20 meV per atom below the crystal.", "The gap depends on the magnetic order: on the k-points of the final runs in r²SCAN+U, an order with opposed spins at +13.6 meV per V has a gap about 0.5 eV wider than the given order's."]}, "run_times": {"this_property": ["r²SCAN+U single point with band energies, 6 runs (12 atoms, 256 k-points, spin-polarised): from 9 s (bands at 4 k-points) to 23 s (bands at 320 k-points) on 16 vCPUs (AMD EPYC), summing to 97 s.", "BoltzTraP2, band interpolation and Boltzmann transport (12 atoms, 8 bands, 525 irreducible k-points): 40 s on 4 vCPUs (AMD EPYC).", "Together these used 29 vCPU-minutes."]}}